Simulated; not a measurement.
{"formula": "Y2GeCl8", "space_group": "C2/m", "property": "refractive index and optical absorption", "method": {"name": "r²SCAN+rVV10 by independent particles, moved to HSE06's gap, without excitons, local fields, phonons or spin–orbit coupling", "program": "dft", "known_error": "In our tests on 54 crystals with direct gaps over 1.2 eV, it missed the refractive index measured below the gap by 3% on average, while Abbe numbers were about a quarter too high, and absorption near the edge was often only half the measured."}, "notes": ["Local fields would lower the index and the absorption most for light polarised perpendicular to its layers. In our tests on four layered semiconductors, that index less the one within the layers was 0.2 to 0.6 too high, so a large birefringence may be half the real one, and a small one many times too small or of the wrong sign.", "The onsets share the error of HSE06's gap. In our tests on 31 oxides and halides of Zn, Cd, Ga, In, Ge, Sn or Sb, HSE06's gap was nearly always narrower than the measured one, by 0.55 eV on average.", "Coordinates of k are in the reciprocal axes of the conventional cell.", "The remaining notes are on the crystal's structure and ground state.", "The gap of a halide in r²SCAN+rVV10 is typically 25 to 35% too narrow, by our tests."], "values": {"refractive_index_at_long_wavelengths": 1.99, "electronic_permittivity": 3.95, "refractive_index_at_589_nm": 2.04, "refractive_index_at_589_nm_by_polarisation": {"at 37° from c": 1.95, "along b": 2.08, "at 40° from a": 2.09}, "birefringence_at_long_wavelengths": 0.124, "birefringence_at_589_nm": 0.142, "abbe_number": 24, "onset_of_direct_absorption_at_1_per_μm_eV": 4.11, "onset_above_band_gap_eV": 0.31, "onset_of_direct_absorption_at_10_per_μm_eV": 4.92, "direct_absorption_at_589_nm_per_μm": 0, "efficiency_of_an_ideal_solar_cell_0.5_μm_thick_by_direct_absorption_percent": 0.0}, "structure": {"cell": {"a": 20.082, "b": 3.813, "c": 7.152, "beta": 93.08}, "sites": [["Y", "4i", 0.3414, 0, 0.6695], ["Ge", "2a", 0, 0, 0], ["Cl", "4i", 0.111, 0, 0.5399], ["Cl", "4i", 0.1341, 0, 0.0448], ["Cl", "4i", 0.2596, 0, 0.3148], ["Cl", "4i", 0.4832, 0, 0.747]], "relaxed_in": "r²SCAN+rVV10", "starting_structure": "a calculated one from the Alexandria database"}, "ground_state": {"method": "r²SCAN+rVV10", "program": "dft", "energy_above_hull_meV_per_atom": 47, "magnetic_order": "none"}, "notes_on_the_results": {"notes": ["Every transition is moved up by 0.73 eV, which makes the least direct gap 4.07 eV, as in HSE06. The band gap in HSE06 is 3.80 eV, and without phonons nothing is absorbed between the two.", "The transition across r²SCAN+rVV10's least direct gap, at a point near k = (0.58, 0, 0.11), is weak: its Kane energy 2|p|²/m is 0.18 eV, as a mean over polarisations. The first transition at that point whose mean Kane energy is 1 eV or more lies 1.30 eV higher.", "Some polarisation reaches 1 per μm at 4.07 eV, and at 4.51 eV all of them do, a spread of 0.43 eV. The first polarisation lies along c and the last along b, 90° apart.", "Up to 11 eV, the mean ε₂, smoothed by 0.1 eV, has peaks of 0.82 at 4.5 eV, 4.3 at 5.4 eV, 5.6 at 6.6 eV and 5.6 at 8.2 eV."]}, "run_times": {"this_property": ["HSE06 single point with band energies (11 atoms, 25 k-points, bands at 7 k-points): 19 s on 16 vCPUs (Intel Xeon).", "r²SCAN+rVV10 single point with independent-particle optics (11 atoms, 60 k-points, 30-point k-mesh for the optics, 107 bands, k·p interpolation between the k-points): 66 s on 4 vCPUs (Intel Xeon).", "r²SCAN+rVV10 single point with independent-particle optics (11 atoms, 60 k-points, 1 k-point for the optics, 33 empty bands): 31 s on 4 vCPUs (Intel Xeon).", "Together these used 12 vCPU-minutes."]}}